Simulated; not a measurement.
{"subject": "A step of wet etching: the Ge–Si bond of GeH₃–SiH₃, attacked in water by F⁻ with NH₄⁺, with 3 further water molecules", "context": "The cluster is a free molecule that stands for one site of SiGe, with no lattice to hold it. The etchant is met in ammonium fluoride. Clusters and etchants are crossed systematically, so this needn't be a workable etch, and one step's rate isn't a film's etch rate.", "cluster_smiles": "[GeH3:1][SiH3:2]", "etchant_smiles": "[F-:3].[NH4+]", "numbered_atoms": "1 is the centre, 2 leaves it, and 3 or an atom like it attacks. Protons on N, O, S and halogens are free to move, so the names are of the starting forms.", "total_charge": 0, "method": {"search": "A learned potential (OrbMol-v2), with a correction for the solvent that we fitted to DFT, searched at random for the complexes, intermediates and saddles, with protons passing directly or by way of the other molecules. It kept only paths on which the named etchant breaks the named bond, though a water may bind the centre too, and which leave the cluster's other bonds whole. So an attack by another of the molecules, on another bond or on a capping group may be faster. Most of that search ran on a quicker network that we taught to copy the potential, which then refined the lowest. All structures are closed shells, so no path by way of radicals, or of the solid's own electrons and holes, was searched.", "structures_and_vibrations": "B3LYP-D4 in PySCF, in a C-PCM continuum of water with SMD's radii (but at least 2 Å for metals), then converged the lowest candidates, followed each saddle downhill to both its ends by relaxations in short steps, and gave the vibrations, by differences of its forces. Its basis is def2-SVP on H to F, and def2-TZVP on heavier atoms without the main groups' f functions, with diffuse functions on N, chalcogens and halogens. Every structure, vibration and energy here is from DFT or beyond. ", "energies": "Final energies are single points by PySCF, in the def2-TZVPD basis with density fitting, in SMD's continuum of water at 25 °C, with SMD18's radii for Br and I and at least 2 Å for each metal. Elements past Kr have def2's scalar-relativistic core potentials, and there is no other relativity, no spin–orbit coupling and no counterpoise correction. The second continuum is C-PCM, with 1.2 times the van der Waals radii (1.32 Å for H, and at least 2.4 Å for metals) and no surface tensions. The values in a vacuum are on the same structures. There most ions with two or more negative charges don't bind their last electrons, which only the basis holds in. CCSD(T) is a composite estimate of its basis limit in a vacuum, with ωB97M-V's solvation energy added: Hartree–Fock in quadruple zeta, MP2's correlation extrapolated from triple and quadruple zeta (both by PySCF), and Psi4's DLPNO-CCSD(T) less its local MP2 in triple zeta, with its normal cut-offs, but for a tight one on pairs and looser ones on triples. The bases are jun-cc-pV(n+d)Z for H, B to F and Al to Cl, cc-pwCVnZ for the d block, and aug-cc-pwCVnZ less its highest diffuse shell for the heavier p block, with core potentials from Cu on. The d block's outer cores and the heavier p block's d shells are correlated, and other cores are frozen. On 14 small reactions of ours, the local approximation was 0.014 eV (0.6% of their mean size) from canonical CCSD(T) on average, and at most 0.04 eV (3%), and bound every complex a little too weakly.", "charges_and_bond_orders": "Charges, Wiberg's bond orders (both in intrinsic atomic orbitals) and frontier levels are ωB97M-V's in SMD. Atoms are numbered by their lines in that point's own structure, and angles are in degrees.", "free_energies": "A free energy adds to each method's energy the zero-point and thermal terms of a rigid rotor and harmonic oscillator, with Grimme's free-rotor entropy for soft modes, at 1 mol/L. Each state is the lowest arrangement that was found for it, with no symmetry number or entropy of conformers, so values are for one bond. Changes of conformer and of hydrogen bonds, the moves of protons away from an intermediate's centre or within the reactants' and products' complexes, and a metal's uptake of water are all taken to be fast.", "barriers_and_rates": "The barrier is the largest rise in free energy along the path, from the separate reactants, their complex, or any intermediate that is reached before that rise's top. B3LYP-D4, with estimated thermal terms, judges which minima off the path are so reached. But where such a minimum seemed deep enough to raise the barrier, and its way in lay within about 30 kJ/mol of that top, ωB97M-V at 25 °C settles it for all methods. Every method's barrier is along the path that is lowest by ωB97M-V, which needn't be its own lowest. Rates are Eyring's, with no tunnelling or recrossing. The continuum is that of pure water at 25 °C at every temperature, which is a rough stand-in for a hot or concentrated bath, and its own entropy is counted in the energy. Bringing molecules together costs a gas's entropy here, so a barrier from the separate reactants probably grows too fast with temperature, by roughly 15 kJ/mol in 100 K, and these rates give no reliable activation energy."}, "known_errors": "These calculations missed their check against measurements, in every method. On 31 measured rates of molecules in water, ωB97M-V's barriers are 13 kJ/mol (17%) off on average, which is over a hundredfold in rate. It orders 49 of 53 clearly different pairs of molecules' rates rightly, but its differences are about as far off as the measured ones are large. Against 19 etch rates of Si, Ge and their compounds, each taken as one site's barrier, it's 27 kJ/mol (30%) off, and orders only 16 of 21 clear pairs rightly, so it doesn't predict selectivities. Its 22 activation energies are 30 kJ/mol (51%) too low on average. No molecule tested an oxidation, fluoride's attack on Si, or any bond of Si or Ge but Si–O, and nothing tested HfO₂, ZrO₂, a low-k film or any III–V compound but AlN. For bonds of Ge, ωB97M-V rightly makes SiGe slower than Si in TMAH, but with a barrier 40 kJ/mol (46%) too high. That of Ge in H₂O₂ is 57 (83%) too high, which wrongly makes it slower than Si there, though it really etches far faster. In our own tests, three new searches in place of the one, with an earlier and less thorough way of following them up, moved 102 barriers by 4 kJ/mol (6%) on average, 13 of them by over 10, and by at most 26. Converging and vibrating the structures again in a triple-zeta basis on every atom moved 21 smaller cases' barriers by 1.2 kJ/mol (1.4%) on average, and by at most 4. The forces leave out the grid's response. Adding it, on a finer grid, moved 34 structures' free energies by 0.3 kJ/mol on average (0.4% of a typical barrier), and by at most 3.", "separate_reactants": {"about": "The zero of every level is the cluster alone at 1 mol/L, and the etchant together with its waters at 1 mol/L, each in the continuum. That leaves out the coming together of F⁻ and NH₄⁺ from a dilute bath, whose free energy is −6 kJ/mol by ωB97M-V at 1 mol/L, from three waters round each. The etchant's waters are arranged as in a further search, for forms with fewer hydrogen bonds, whose softer vibrations lower the free energy. ", "cluster": {"centre": "Ge2", "centre's_charge": 0.23, "centre's_neighbours": [{"atoms": "Ge2–Si1", "group": "SiH₃, which leaves", "length_ang": 2.39, "bond_order": 1.01, "charge": 0.43}, {"atoms": "Ge2–H6", "group": "H", "length_ang": 1.542, "bond_order": 0.97, "charge": -0.09, "angle_from_the_leaving_atom": 111}, {"atoms": "Ge2–H7", "group": "H", "length_ang": 1.542, "bond_order": 0.97, "charge": -0.09, "angle_from_the_leaving_atom": 111}, {"atoms": "Ge2–H8", "group": "H", "length_ang": 1.542, "bond_order": 0.97, "charge": -0.09, "angle_from_the_leaving_atom": 111}], "highest_filled_eV": -10.049, "lowest_empty_eV": 1.314}, "etchant_with_its_waters": {"molecules": "F⁻ + NH₄⁺ + 3 H₂O", "highest_filled_eV": -11.274, "imaginary_modes_counted_as_real_per_cm": ["50i", "33i", "23i", "15i"]}}, "mechanism": "direct: no adduct of the new group was found to lie on the path", "lowest_path_found": [{"point": "the reactants' complex", "molecules": "GeSiH₆ + F⁻ + NH₄⁺ + 3 H₂O", "free_energy_at_25_C_kJ_per_mol": {"ωB97M-V": 42.0, "PBE0-D3(BJ)": 37.4, "r²SCAN-D4": 40.3, "LC-ωPBE-D3(BJ)": 42.5, "CCSD(T)": 46.2, "ωB97M-V in C-PCM": 48.0}, "energy_without_thermal_terms_by_ωB97M-V_kJ_per_mol": -25.3, "centre": "Ge1", "centre's_charge": 0.22, "centre's_neighbours": [{"atoms": "Ge1–Si2", "group": "SiH₃, which leaves", "length_ang": 2.389, "bond_order": 1.01, "charge": 0.43}, {"atoms": "Ge1–H8", "group": "H", "length_ang": 1.542, "bond_order": 0.97, "charge": -0.09, "angle_from_the_leaving_atom": 111}, {"atoms": "Ge1–H9", "group": "H", "length_ang": 1.543, "bond_order": 0.96, "charge": -0.09, "angle_from_the_leaving_atom": 111}, {"atoms": "Ge1–H10", "group": "H", "length_ang": 1.543, "bond_order": 0.97, "charge": -0.08, "angle_from_the_leaving_atom": 110}]}, {"point": "held point 1", "what": "No lower saddle was found for this part, in which Ge1–F3 forms and Ge1–Si2 breaks. In its place this is the structure relaxed with Ge1–Si2 held apart, from which DFT falls to the bonded side when it's let go.", "force_left_on_that_bond_eV_per_ang": 0.14, "free_energy_at_25_C_kJ_per_mol": {"ωB97M-V": 172.0, "PBE0-D3(BJ)": 173.6, "r²SCAN-D4": 176.7, "LC-ωPBE-D3(BJ)": 188.3, "CCSD(T)": 187.0, "ωB97M-V in C-PCM": 178.9}, "energy_without_thermal_terms_by_ωB97M-V_kJ_per_mol": 120.1, "centre": "Ge1", "centre's_charge": 0.85, "centre's_neighbours": [{"atoms": "Ge1–Si2", "group": "SiH₃, which leaves", "length_ang": 3.905, "bond_order": 0.07, "charge": -0.28}, {"atoms": "Ge1–F3", "group": "F", "length_ang": 1.836, "bond_order": 0.55, "charge": -0.59, "hydrogen_bonds_accepted": 1, "angle_from_the_leaving_atom": 167}, {"atoms": "Ge1–H8", "group": "H", "length_ang": 1.527, "bond_order": 0.94, "charge": -0.09, "angle_from_the_leaving_atom": 88}, {"atoms": "Ge1–H9", "group": "H", "length_ang": 1.528, "bond_order": 0.94, "charge": -0.09, "angle_from_the_leaving_atom": 65}, {"atoms": "Ge1–H10", "group": "H", "length_ang": 1.529, "bond_order": 0.95, "charge": -0.08, "angle_from_the_leaving_atom": 81}]}, {"point": "intermediate 1", "what": "an intermediate with the bond broken and a new group on the centre", "molecules": "GeH₃F + SiH₃⁻ + NH₄⁺ + 3 H₂O", "free_energy_at_25_C_kJ_per_mol": {"ωB97M-V": 169.7, "PBE0-D3(BJ)": 170.2, "r²SCAN-D4": 173.8, "LC-ωPBE-D3(BJ)": 189.5, "CCSD(T)": 187.7, "ωB97M-V in C-PCM": 168.2}, "energy_without_thermal_terms_by_ωB97M-V_kJ_per_mol": 104.9, "centre": "Ge1", "centre's_charge": 0.83, "centre's_neighbours": [{"atoms": "Ge1–Si2", "group": "SiH₃, which leaves", "length_ang": 3.536, "bond_order": 0.06, "charge": -0.24}, {"atoms": "Ge1–F3", "group": "F", "length_ang": 1.855, "bond_order": 0.52, "charge": -0.61, "hydrogen_bonds_accepted": 1, "angle_from_the_leaving_atom": 161}, {"atoms": "Ge1–H8", "group": "H", "length_ang": 1.527, "bond_order": 0.94, "charge": -0.1, "angle_from_the_leaving_atom": 71}, {"atoms": "Ge1–H9", "group": "H", "length_ang": 1.529, "bond_order": 0.95, "charge": -0.08, "angle_from_the_leaving_atom": 99}, {"atoms": "Ge1–H10", "group": "H", "length_ang": 1.526, "bond_order": 0.94, "charge": -0.09, "angle_from_the_leaving_atom": 71}]}, {"point": "held point 2", "what": "No lower saddle was found for this part, in which Ge1–O5 forms. In its place this is the structure relaxed with Ge1–O5 held apart, from which DFT falls to the bonded side when it's let go.", "force_left_on_that_bond_eV_per_ang": 0.07, "free_energy_at_25_C_kJ_per_mol": {"ωB97M-V": 175.2, "PBE0-D3(BJ)": 177.1, "r²SCAN-D4": 180.3, "LC-ωPBE-D3(BJ)": 194.2, "CCSD(T)": 190.2, "ωB97M-V in C-PCM": 178.6}, "energy_without_thermal_terms_by_ωB97M-V_kJ_per_mol": 116.6, "centre": "Ge1", "centre's_charge": 0.88, "centre's_neighbours": [{"atoms": "Ge1–Si2", "group": "SiH₃, which leaves", "length_ang": 4.551, "bond_order": 0, "charge": -0.28}, {"atoms": "Ge1–F3", "group": "F", "length_ang": 1.825, "bond_order": 0.56, "charge": -0.59, "hydrogen_bonds_accepted": 1, "angle_from_the_leaving_atom": 91}, {"atoms": "Ge1–O5", "group": "OH₂", "length_ang": 3.458, "bond_order": 0, "charge": -0.84, "hydrogen_bonds_accepted": 0, "angle_from_the_leaving_atom": 76}, {"atoms": "Ge1–H8", "group": "H", "length_ang": 1.528, "bond_order": 0.94, "charge": -0.09, "angle_from_the_leaving_atom": 19}, {"atoms": "Ge1–H9", "group": "H", "length_ang": 1.53, "bond_order": 0.94, "charge": -0.1, "angle_from_the_leaving_atom": 104}, {"atoms": "Ge1–H10", "group": "H", "length_ang": 1.531, "bond_order": 0.95, "charge": -0.08, "angle_from_the_leaving_atom": 134}]}, {"point": "intermediate 2", "what": "an intermediate with the bond broken and a new group on the centre", "molecules": "GeH₅OF + SiH₃⁻ + NH₄⁺ + 2 H₂O", "free_energy_at_25_C_kJ_per_mol": {"ωB97M-V": 171.0, "PBE0-D3(BJ)": 174.6, "r²SCAN-D4": 175.3, "LC-ωPBE-D3(BJ)": 192.2, "CCSD(T)": 190.4, "ωB97M-V in C-PCM": 167.1}, "energy_without_thermal_terms_by_ωB97M-V_kJ_per_mol": 105.2, "centre": "Ge1", "centre's_charge": 0.84, "centre's_neighbours": [{"atoms": "Ge1–Si2", "group": "SiH₃, which leaves", "length_ang": 4.579, "bond_order": 0, "charge": -0.28}, {"atoms": "Ge1–F3", "group": "F", "length_ang": 1.894, "bond_order": 0.46, "charge": -0.64, "hydrogen_bonds_accepted": 1, "angle_from_the_leaving_atom": 97}, {"atoms": "Ge1–O5", "group": "OH₂", "length_ang": 2.383, "bond_order": 0.22, "charge": -0.75, "hydrogen_bonds_accepted": 0, "angle_from_the_leaving_atom": 79}, {"atoms": "Ge1–H8", "group": "H", "length_ang": 1.526, "bond_order": 0.94, "charge": -0.1, "angle_from_the_leaving_atom": 108}, {"atoms": "Ge1–H9", "group": "H", "length_ang": 1.528, "bond_order": 0.95, "charge": -0.09, "angle_from_the_leaving_atom": 129}, {"atoms": "Ge1–H10", "group": "H", "length_ang": 1.526, "bond_order": 0.93, "charge": -0.1, "angle_from_the_leaving_atom": 11}]}, {"point": "saddle 1", "what": "Between the two ends of its descents, H18 moves from O5 to Si2.", "unstable_mode_per_cm": "916i", "that_mode_mostly_changes": ["O5–H18", "Si2–H18"], "free_energy_at_25_C_kJ_per_mol": {"ωB97M-V": 167.6, "PBE0-D3(BJ)": 166.4, "r²SCAN-D4": 160.3, "LC-ωPBE-D3(BJ)": 182.2, "CCSD(T)": 188.5, "ωB97M-V in C-PCM": 158.1}, "energy_without_thermal_terms_by_ωB97M-V_kJ_per_mol": 121.9, "note": "By ωB97M-V, with the thermal terms, it lies under a neighbouring minimum, and so is no barrier from that side.", "centre": "Ge1", "centre's_charge": 0.82, "centre's_neighbours": [{"atoms": "Ge1–Si2", "group": "SiH₃, which leaves", "length_ang": 4.416, "bond_order": 0, "charge": -0.08}, {"atoms": "Ge1–F3", "group": "F", "length_ang": 1.953, "bond_order": 0.4, "charge": -0.65, "hydrogen_bonds_accepted": 1, "angle_from_the_leaving_atom": 141}, {"atoms": "Ge1–O5", "group": "OH₂", "length_ang": 2.182, "bond_order": 0.33, "charge": -0.74, "hydrogen_bonds_accepted": 1, "angle_from_the_leaving_atom": 40}, {"atoms": "Ge1–H8", "group": "H", "length_ang": 1.528, "bond_order": 0.94, "charge": -0.11, "angle_from_the_leaving_atom": 67}, {"atoms": "Ge1–H9", "group": "H", "length_ang": 1.528, "bond_order": 0.94, "charge": -0.11, "angle_from_the_leaving_atom": 126}, {"atoms": "Ge1–H10", "group": "H", "length_ang": 1.528, "bond_order": 0.94, "charge": -0.1, "angle_from_the_leaving_atom": 72}], "other_changing_bonds": [{"atoms": "Si2–H18", "length_ang": 1.918, "bond_order": 0.47}, {"atoms": "O5–H18", "length_ang": 1.172, "bond_order": 0.46}], "other_imaginary_modes_counted_as_real_per_cm": ["9i"]}, {"point": "the products' complex", "molecules": "GeH₄OF⁻ + SiH₄ + NH₄⁺ + 2 H₂O", "free_energy_at_25_C_kJ_per_mol": {"ωB97M-V": 56.4, "PBE0-D3(BJ)": 71.4, "r²SCAN-D4": 61.8, "LC-ωPBE-D3(BJ)": 67.4, "CCSD(T)": 74.8, "ωB97M-V in C-PCM": 50.8}, "energy_without_thermal_terms_by_ωB97M-V_kJ_per_mol": -4.2, "centre": "Ge1", "centre's_charge": 0.82, "centre's_neighbours": [{"atoms": "Ge1–Si2", "group": "SiH₄, which leaves", "length_ang": 4.935, "bond_order": 0, "charge": 0.57}, {"atoms": "Ge1–F3", "group": "F", "length_ang": 2.184, "bond_order": 0.25, "charge": -0.72, "hydrogen_bonds_accepted": 1}, {"atoms": "Ge1–O5", "group": "OH", "length_ang": 1.937, "bond_order": 0.55, "charge": -0.9, "hydrogen_bonds_accepted": 1}, {"atoms": "Ge1–H8", "group": "H", "length_ang": 1.535, "bond_order": 0.93, "charge": -0.13}, {"atoms": "Ge1–H9", "group": "H", "length_ang": 1.534, "bond_order": 0.94, "charge": -0.12}, {"atoms": "Ge1–H10", "group": "H", "length_ang": 1.529, "bond_order": 0.94, "charge": -0.12}]}], "barrier": {"at_25_C_kJ_per_mol": {"ωB97M-V": 175.2, "PBE0-D3(BJ)": 177.1, "r²SCAN-D4": 180.3, "LC-ωPBE-D3(BJ)": 194.2, "CCSD(T)": 190.4, "ωB97M-V in C-PCM": 178.9}, "range_over_the_methods_kJ_per_mol": 19.0, "that_range_as_percent_of_ωB97M-V's_barrier": 11, "by_ωB97M-V_it_runs": "from the separate reactants to held point 2", "its_parts_by_ωB97M-V_kJ_per_mol": {"energy_in_a_vacuum": 94.1, "the_continuum": 22.6, "zero_point_energy": 4.5, "thermal_enthalpy": -2.2, "minus_T_times_entropy": 56.3}, "the_same_rise_by_the_structures'_B3LYP-D4_kJ_per_mol": 190.4}, "rates": [{"celsius": 25, "barrier_by_ωB97M-V_kJ_per_mol": 175.2, "log10_of_the_rate_per_second_with_1_mol_per_L_of_etchant_with_its_parts_together": {"ωB97M-V": -17.9, "PBE0-D3(BJ)": -18.2, "r²SCAN-D4": -18.8, "LC-ωPBE-D3(BJ)": -21.2, "CCSD(T)": -20.6, "ωB97M-V in C-PCM": -18.6}}, {"celsius": 80, "barrier_by_ωB97M-V_kJ_per_mol": 185.2, "log10_of_the_rate_per_second_with_1_mol_per_L_of_etchant_with_its_parts_together": {"ωB97M-V": -14.5, "PBE0-D3(BJ)": -14.8, "r²SCAN-D4": -15.3, "LC-ωPBE-D3(BJ)": -17.3, "CCSD(T)": -16.8, "ωB97M-V in C-PCM": -15.0}}], "another_path": {"mechanism": "direct: no adduct of the new group was found to lie on the path", "points": ["the reactants' complex", "held point 1", "intermediate 1", {"point": "saddle 2", "what": "Between the two ends of its descents, H16 moves from N4 to O6 and H21 moves from O6 to Si2.", "unstable_mode_per_cm": "1316i", "that_mode_mostly_changes": ["O6–H21", "Si2–H21"], "free_energy_at_25_C_kJ_per_mol": {"ωB97M-V": 183.8, "PBE0-D3(BJ)": 178.6, "r²SCAN-D4": 173.3, "LC-ωPBE-D3(BJ)": 196.1, "CCSD(T)": 201.5, "ωB97M-V in C-PCM": 181.5}, "energy_without_thermal_terms_by_ωB97M-V_kJ_per_mol": 133.0, "centre": "Ge1", "centre's_charge": 0.86, "centre's_neighbours": [{"atoms": "Ge1–Si2", "group": "SiH₃, which leaves", "length_ang": 3.646, "bond_order": 0.04, "charge": 0.06}, {"atoms": "Ge1–F3", "group": "F", "length_ang": 1.833, "bond_order": 0.55, "charge": -0.6, "hydrogen_bonds_accepted": 1, "angle_from_the_leaving_atom": 158}, {"atoms": "Ge1–H8", "group": "H", "length_ang": 1.527, "bond_order": 0.94, "charge": -0.1, "angle_from_the_leaving_atom": 68}, {"atoms": "Ge1–H9", "group": "H", "length_ang": 1.53, "bond_order": 0.95, "charge": -0.08, "angle_from_the_leaving_atom": 99}, {"atoms": "Ge1–H10", "group": "H", "length_ang": 1.527, "bond_order": 0.94, "charge": -0.09, "angle_from_the_leaving_atom": 68}], "other_changing_bonds": [{"atoms": "Si2–H21", "length_ang": 1.808, "bond_order": 0.6}, {"atoms": "N4–H16", "length_ang": 1.072, "bond_order": 0.71}, {"atoms": "O6–H21", "length_ang": 1.285, "bond_order": 0.36}]}, "the products' complex"], "barrier_at_25_C_kJ_per_mol": {"ωB97M-V": 183.8, "PBE0-D3(BJ)": 178.6, "r²SCAN-D4": 176.7, "LC-ωPBE-D3(BJ)": 196.1, "CCSD(T)": 201.5, "ωB97M-V in C-PCM": 181.5}}, "net_reaction": {"about": "That bond's reaction with the neutral reagent, between separate molecules in the continuum with no explicit water, each at 1 mol/L but for water, which is pure. Against eight measured equilibria, ωB97M-V's net reactions are 28 kJ/mol (109%) too favourable for the four in which HF replaces a borate's OH, and 6 (47%) off on average for the rest. Against the NBS tables (Wagman et al., J. Phys. Chem. Ref. Data 11, Suppl. 2, 1982), ωB97M-V in SMD hydrates a lone HF 14 kJ/mol (43%) too weakly, and a water 4 kJ/mol (16%) too strongly, which by itself makes the side with HF too high.", "smiles": "F + [SiH3][GeH3] >> [F][GeH3] + [SiH4]", "free_energy_at_25_C_kJ_per_mol": {"ωB97M-V": -43.1, "PBE0-D3(BJ)": -25.7, "r²SCAN-D4": -37.9, "LC-ωPBE-D3(BJ)": -34.5, "CCSD(T)": -32.4, "ωB97M-V in C-PCM": -38.1}, "energy_without_thermal_terms_by_ωB97M-V_kJ_per_mol": -36.3}, "other_saddles_or_held_points": {"about": "These are the structures' own B3LYP-D4 energies, with no thermal terms, above the reactants' complex. None is on the paths above.", "list": [{"between": ["the reactants' complex", "the products' complex"], "is_a_saddle": true, "energy_kJ_per_mol": 169.7, "changing_bonds_ang": ["Ge–Si 3.38", "Ge–F 1.84", "Si–H 1.85", "N–H 1.36"]}]}, "starts_in_the_search": 9366, "doubts": ["Some of these results are doubtful; see the notes after them."], "series": ["Ge–SiH₃, with H or SiH₃ on the centre, in which what changes is the number of SiH₃ groups on the centre", "Ge–SiH₃, with H or OH on the centre, in which what changes is the number of OH groups on the centre", "Ge–SiH₃, with H or F on the centre, in which what changes is the number of F groups on the centre", "MH₃–M′H₃, in which what changes is the elements M and M′", "GeH₃–SiH₃ with each etchant"], "structures_ang": {"the separate cluster": ["Si -0.064 -1.006 -0.659", "Ge 0.063 0.990 0.649", "H -1.444 -1.201 -1.174", "H 0.865 -0.924 -1.816", "H 0.305 -2.189 0.162", "H -0.323 2.220 -0.197", "H 1.495 1.201 1.182", "H -0.896 0.911 1.854"], "the reactants' complex": ["Ge -2.501 -0.027 0.782", "Si -1.804 -1.541 -0.929", "F 2.406 -0.268 0.913", "N 2.090 0.245 -1.622", "O 0.899 1.770 1.501", "O 0.141 2.256 -1.089", "O 0.813 -2.161 1.759", "H -2.508 1.425 0.262", "H -1.568 -0.093 2.009", "H -3.929 -0.374 1.251", "H -2.708 -1.417 -2.103", "H -0.418 -1.250 -1.372", "H -1.865 -2.941 -0.437", "H 2.941 0.616 -2.055", "H 1.769 -0.568 -2.157", "H 1.346 0.978 -1.617", "H 2.277 -0.029 -0.605", "H 1.485 0.978 1.333", "H 0.147 1.420 2.001", "H 0.333 2.134 -0.124", "H -0.783 1.980 -1.192", "H 1.418 -1.440 1.435", "H 0.018 -1.693 2.056"], "held point 1": ["Ge 1.249 0.371 1.296", "Si -0.826 2.935 -0.795", "F 1.862 -0.864 2.508", "N -1.512 -2.092 0.164", "O 2.210 1.944 -2.096", "O 0.608 -3.202 1.685", "O -0.601 -0.336 -1.834", "H 1.690 -0.252 -0.027", "H -0.256 0.360 1.564", "H 1.979 1.651 1.703", "H -0.691 3.673 0.530", "H -0.843 4.152 -1.711", "H -2.329 2.692 -0.743", "H -2.036 -2.851 -0.284", "H -2.141 -1.586 0.796", "H -1.157 -1.431 -0.571", "H -0.720 -2.496 0.720", "H 1.316 2.068 -1.689", "H 2.553 1.151 -1.656", "H 0.279 -3.739 2.422", "H 1.101 -2.469 2.105", "H -0.504 0.601 -1.517", "H -1.232 -0.278 -2.568"], "intermediate 1": ["Ge -1.047 -1.174 -1.502", "Si -2.402 -1.081 1.763", "F 0.074 -0.853 -2.945", "N 2.340 -0.322 0.462", "O 1.891 1.025 -1.967", "O 0.216 0.954 1.804", "O 0.263 2.628 -0.406", "H -0.058 -1.812 -0.529", "H -2.072 -2.107 -2.147", "H -1.504 0.250 -1.198", "H -2.510 -2.465 2.400", "H -2.482 -1.597 0.308", "H -3.883 -0.722 1.857", "H 2.185 -1.332 0.380", "H 3.264 -0.154 0.873", "H 1.595 0.098 1.067", "H 2.278 0.123 -0.488", "H 1.275 1.647 -1.508", "H 1.306 0.404 -2.445", "H 0.332 1.355 2.680", "H -0.599 0.361 1.886", "H -0.639 2.706 -0.750", "H 0.177 2.069 0.403"], "held point 2": ["Ge 1.712 0.655 1.503", "Si 0.195 -2.090 -1.795", "F 1.283 -0.583 2.773", "N -2.130 0.730 0.771", "O 1.714 2.669 -1.308", "O -1.087 -1.701 1.758", "O -0.591 1.120 -1.559", "H 1.660 -0.159 0.211", "H 0.605 1.698 1.661", "H 3.104 1.131 1.929", "H -0.165 -2.867 -0.520", "H -0.337 -3.143 -2.766", "H 1.656 -2.533 -1.833", "H -1.777 -0.175 1.168", "H -1.984 1.482 1.452", "H -3.132 0.653 0.568", "H -1.603 0.944 -0.110", "H 0.914 2.104 -1.416", "H 2.448 2.109 -1.601", "H -0.274 -1.436 2.232", "H -0.761 -2.129 0.942", "H -0.345 0.147 -1.717", "H -1.106 1.374 -2.342"], "intermediate 2": ["Ge 0.298 -0.246 -2.171", "Si 1.610 0.977 2.042", "F 0.731 -2.085 -2.041", "N 0.097 -2.344 0.717", "O -0.374 2.040 -2.129", "O -2.219 -0.751 0.740", "O -1.175 1.809 0.460", "H -1.216 -0.435 -2.160", "H 0.973 0.066 -3.506", "H 1.013 0.153 -0.883", "H 1.836 -0.542 2.055", "H 2.041 1.210 3.489", "H 2.949 1.328 1.396", "H -0.803 -1.800 0.732", "H 0.813 -1.802 1.229", "H -0.029 -3.257 1.165", "H 0.403 -2.468 -0.267", "H 0.390 2.636 -2.187", "H -0.691 2.113 -1.190", "H -1.912 0.181 0.620", "H -2.760 -0.938 -0.042", "H -1.643 2.514 0.935", "H -0.330 1.641 0.998"], "saddle 1": ["Ge 0.757 -0.292 1.432", "Si 0.632 -3.544 -1.552", "F 2.019 0.905 2.318", "N -1.815 0.571 -1.182", "O -0.698 -1.506 0.351", "O 1.423 3.314 1.361", "O -0.857 2.996 -0.137", "H 1.213 0.152 0.043", "H -0.446 0.378 2.095", "H 1.357 -1.549 2.060", "H -0.074 -4.852 -1.850", "H 1.998 -4.073 -1.160", "H 0.930 -3.084 -2.967", "H -1.439 1.460 -0.768", "H -1.480 -0.252 -0.625", "H -1.489 0.480 -2.151", "H -2.840 0.598 -1.180", "H -0.208 -2.297 -0.361", "H -1.290 -2.007 0.937", "H 2.163 3.622 0.818", "H 1.719 2.448 1.736", "H -0.033 3.082 0.406", "H -1.542 3.451 0.376"], "the products' complex": ["Ge 2.011 0.729 -0.921", "Si -2.062 1.028 1.851", "F 2.885 -0.357 0.759", "N 0.902 -1.916 1.417", "O 1.095 1.691 -2.332", "O -1.097 -1.565 -0.565", "O -1.347 0.614 -2.219", "H 1.871 -0.674 -1.527", "H 3.378 1.418 -1.021", "H 1.012 1.204 0.136", "H -2.589 1.965 2.875", "H -0.723 0.550 2.270", "H -2.986 -0.125 1.723", "H 0.154 -1.761 0.703", "H 0.536 -1.679 2.345", "H 1.176 -2.903 1.413", "H 1.747 -1.299 1.192", "H 1.517 1.543 -3.192", "H -0.450 1.051 -2.307", "H -1.995 -1.747 -0.252", "H -1.182 -0.764 -1.143", "H -1.895 1.265 -1.754", "H -1.960 1.731 0.549"], "saddle 2": ["Ge -0.990 -1.156 -1.625", "Si -2.319 -1.004 1.767", "F 0.129 -0.804 -3.034", "N 2.312 -0.313 0.489", "O 1.925 1.103 -1.963", "O 0.174 0.822 1.678", "O 0.206 2.549 -0.364", "H -0.038 -1.785 -0.610", "H -2.014 -2.111 -2.241", "H -1.512 0.237 -1.278", "H -2.311 -2.219 2.665", "H -2.605 -1.653 0.422", "H -3.670 -0.401 2.076", "H 2.195 -1.327 0.395", "H 3.203 -0.121 0.956", "H 1.497 0.099 1.051", "H 2.303 0.129 -0.458", "H 1.275 1.670 -1.477", "H 1.374 0.486 -2.480", "H 0.280 1.203 2.565", "H -0.867 0.074 1.761", "H -0.693 2.581 -0.725", "H 0.144 1.939 0.430"]}, "notes_on_the_results": {"doubts": ["The highest point of the climb is held point 2, and no saddle, so the barrier is only a rough one."]}, "run_times": ["search by a learned potential (OrbMol-v2) plus a model of solvation, 2 runs (15 to 23 atoms): 397 to 1,292 s each on 16 vCPUs (AMD EPYC).", "convergence of saddles, with the descents to their ends, by B3LYP-D4 in C-PCM water, in PySCF, 6 runs (23 atoms): 345 to 809 s each on 8 vCPUs (AMD EPYC, Intel Xeon).", "relaxation of the lowest candidates by B3LYP-D4 in C-PCM water, in PySCF, 5 runs (23 atoms): 61 to 438 s each on 8 vCPUs (AMD EPYC, Intel Xeon).", "vibrations by B3LYP-D4 in C-PCM water, in PySCF, 8 runs (23 atoms): 308 to 484 s each on 16 vCPUs (AMD EPYC, Intel Xeon).", "def2-TZVPD single points in PySCF, in four functionals in SMD water, and in ωB97M-V also in C-PCM and a vacuum, 16 runs (2 to 23 atoms): 11 to 709 s each on 4 vCPUs (AMD EPYC, Intel Xeon).", "search by a learned potential (OrbMol-v2) plus a model of solvation, 4 runs (2 to 8 atoms): 11 to 20 s each on 4 vCPUs (AMD EPYC).", "relaxation of the lowest candidates by B3LYP-D4 in C-PCM water, in PySCF, 5 runs (2 to 15 atoms): 12 to 152 s each on 4 vCPUs (AMD EPYC).", "vibrations by B3LYP-D4 in C-PCM water, in PySCF, 5 runs (2 to 15 atoms): 7 to 250 s each on 4 vCPUs (AMD EPYC)."]}